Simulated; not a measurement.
{"formula": "Ca3NpN4", "space_group": "I4/mmm", "property": "Mössbauer parameters", "of": {"nucleus": "237Np"}, "method": {"name": "r²SCAN", "program": "dft", "known_error": "In our tests its isomer shifts missed 6 measured ones by 6 mm/s on average, of a range of 92."}, "notes": ["The parameters are for atoms at rest. They are calculated with harder PAW data than usual. Velocities are for the γ ray of 59.54 keV. The coupling is eQVzz, for the ground level's tabulated quadrupole moment Q of +3886 mb (Stone, IAEA, INDC(NDS)-0833, 2021).", "The isomer shift is against NpAl₂, from the density at the nucleus by a straight line that is fitted to the measured shifts of 6 sites. So few sites, of which only one is in a metal, make the known error itself unsure. The one of Np(VI) was missed by 16 mm/s when it was left out of the fit. We haven't compared this nucleus's calculated couplings with measured ones.", "Spin–orbit coupling is left out, which can move the gradients at and beside Np. In our tests it moved some heavy elements' by next to nothing, and Bi's in Bi₂Se₃ by over half.", "The gradients are those of the magnetic state, whose order, uneven filling of the orbitals or slight distortion can give a site a gradient or an asymmetry that the structure's symmetry forbids.", "The remaining notes are on the crystal's structure and ground state.", "A partly filled 5f shell has several states in r²SCAN, and a calculation can end in one that is up to 0.1 eV per atom above the lowest, with another gap and another ranking of the magnetic orders. An order of the 5f electrons can distort a crystal far more here than it really does: in our tests it strained a cubic one by 3.5%.", "The ground state's moments on neptunium are the spins alone, without the orbital moments that spin–orbit coupling brings. The real moments on neptunium, and their order, may be quite different, or they may vanish.", "r²SCAN puts the filled 5f levels of neptunium too high and the empty ones too low, so the real gap may be much wider than r²SCAN's.", "With spin–orbit coupling a gap in r²SCAN is usually too narrow, so it needn't be nearer the real one than the gap without.", "r²SCAN can choose the wrong magnetic order, or give one to a crystal that really has none."], "values": {"sites": {"Np": {"isomer_shift_mm_per_s": -46, "quadrupole_coupling_mm_per_s": null}}}, "structure": {"cell": {"a": 4.859, "c": 9.856}, "sites": [["Ca", "2a", 0, 0, 0], ["Ca", "4d", 0, 0.5, 0.25], ["Np", "2b", 0, 0, 0.5], ["N", "4c", 0, 0.5, 0], ["N", "4e", 0, 0, 0.3]], "relaxed_in": "r²SCAN", "starting_structure": "a calculated one, made by putting other elements into a structure from the Materials Project or the Crystallography Open Database and relaxing it with the learned potential PET-OMat"}, "ground_state": {"method": "r²SCAN", "program": "dft", "energy_above_hull_meV_per_atom": 0, "magnetic_order": "antiferromagnetic"}, "notes_on_the_results": {"notes": ["At Np the calculation gives a quadrupole coupling eQVzz of +61.93 mm/s, from Vzz = +31.6 along c (towards a neighbouring N) and η = 0, with Vzz in 10²¹ V/m².", "No quadrupole coupling is given as a value, since the f shell may be partly filled, and this calculation can't be relied on for which of its orbitals are filled.", "No hyperfine field is given, since at Np it usually comes mostly from the 5f electrons' orbital moment, which needs spin–orbit coupling.", "The remaining notes are on the crystal's structure and ground state.", "The crystal's relaxation began in space group Fmm2 with 8 atoms in the primitive cell, and ended within 0.03 Å of the higher symmetry of space group I4/mmm."]}, "run_times": {"this_property": ["r²SCAN single point with electric field gradients (16 atoms, 216 k-points, spin-polarised, 800 eV cutoff): 29 s on 16 vCPUs (AMD EPYC)."]}}